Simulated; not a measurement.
{"formula": "Pb2HfO6", "space_group": "P4_2/mnm", "property": "electric field gradients and quadrupole couplings", "method": {"name": "r²SCAN", "program": "dft", "known_error": "In our tests on 74 crystals, 83 quadrupole couplings of various elements lay typically 10% from the measured ones, and within 25% four times in five, though small ones can be far off."}, "notes": ["The gradients are for atoms at rest. Vzz is the tensor's principal value of largest size. A coupling is the size of eQVzz/h, for the isotope's tabulated quadrupole moment Q (Stone, IAEA, INDC(NDS)-0833, 2021). A site's number counts its element's sites in the structure's order.", "Spin–orbit coupling is left out, which can move the gradients at and beside Pb and Hf. In our tests it moved some heavy elements' by next to nothing, and Bi's in Bi₂Se₃ by over half.", "We haven't compared a gradient at Pb with measurement, so the known error doesn't cover it.", "The remaining notes are on the crystal's structure and ground state.", "The gap in r²SCAN is typically 20 to 30% too narrow, by our tests."], "caution": "Some of these results are doubtful; see the notes after them.", "structure": {"cell": {"a": 4.929, "c": 10.046}, "sites": [["Pb", "4e", 0, 0, 0.3343], ["Hf", "2a", 0, 0, 0], ["O", "4f", 0.2991, 0.2991, 0], ["O", "8j", 0.3093, 0.3093, 0.3391]], "relaxed_in": "r²SCAN", "starting_structure": "a calculated one from the Alexandria database"}, "values": {"sites": {"Pb": {"Vzz_1e21_V_per_m2": 13.4, "asymmetry": 0.16}, "Hf": {"Vzz_1e21_V_per_m2": 17.7, "asymmetry": 0.48, "isotope": "177Hf", "quadrupole_coupling_size_MHz": 1443, "highest_NQR_line_MHz": 302}, "O1": {"Vzz_1e21_V_per_m2": -9.03, "asymmetry": 0.56, "Vzz_axis": "at right angles to c", "isotope": "17O", "quadrupole_coupling_size_MHz": 5.59, "highest_NQR_line_MHz": 1.59}, "O2": {"Vzz_1e21_V_per_m2": -8.76, "asymmetry": 0.93, "Vzz_axis": "at right angles to c", "isotope": "17O", "quadrupole_coupling_size_MHz": 5.42, "highest_NQR_line_MHz": 1.45}}}, "ground_state": {"method": "r²SCAN", "program": "dft", "energy_above_hull_meV_per_atom": 38, "magnetic_order": "none"}, "notes_on_the_results": {"notes": ["By Löwdin's projections, O1's p orbital along the axis of Vzz holds 1.82 electrons, and the two across it 1.59 each on average; O2's p orbital along the axis of Vzz holds 1.82 electrons, and the two across it 1.59 each on average. These counts move charge from anions to cations, so they compare only between sites with like neighbours, and to about 0.03 electron. In our tests such counts followed large changes of a gradient, but not always those of about 10%.", "Where the asymmetry is near 1, Vzz's sign and axis say little."]}, "run_times": {"this_property": ["r²SCAN single point with electric field gradients (18 atoms, 192 k-points): 24 s on 4 vCPUs (Intel Xeon).", "r²SCAN single point (18 atoms, 192 k-points): 29 s on 4 vCPUs (Intel Xeon).", "Together these used 3.5 vCPU-minutes."]}}